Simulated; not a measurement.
{"formula": "BaIrZnGa2", "space_group": "P4/mmm", "property": "Bader charges", "method": {"name": "r²SCAN, with Bader's analysis of the density", "program": "our DFT code", "known_error": "In our tests on over 100 crystals, our DFT code's and VASP's mean charges of an element differed by 0.01 e in the median, and by about 0.3 e at most, in perchlorates, where our DFT code's match a calculation with all the electrons."}, "notes": ["A Bader charge is not an oxidation state: in a salt it's usually smaller, and in an alloy it also counts how the atoms share the space.", "Our own script averages the atoms' charges, and gives any maximum of the density on a bond between two like atoms of a non-metal or metalloid to those atoms.", "Electrons between the atoms, as in an electride, count as an atom's unless the density has a maximum there.", "The values leave out spin–orbit coupling."], "values": {"mean_charges_e": {"Ba": 1.11, "Ir": -1.45, "Zn": 0.1, "Ga": 0.12}, "mean_basin_volumes_Å3": {"Ba": 28.0, "Ir": 25.4, "Zn": 19.1, "Ga": 20.7}}, "structure": {"cell": {"a": 4.811, "c": 4.924}, "sites": [["Ba", "1a", 0, 0, 0], ["Ir", "1d", 0.5, 0.5, 0.5], ["Zn", "1c", 0.5, 0.5, 0], ["Ga", "2e", 0, 0.5, 0.5]], "relaxed_in": "r²SCAN", "starting_structure": "a calculated one from the Open Quantum Materials Database"}, "ground_state": {"method": "r²SCAN", "program": "our DFT code", "energy_above_hull_meV_per_atom": 0, "magnetic_order": "none"}, "run_times": {"this_property": ["Our DFT code, r²SCAN single point with Bader charges (5 atoms, 700 k-points, spin-polarised): 72 s on 4 vCPUs (AMD EPYC)."]}}